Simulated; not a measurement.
{"material": "amorphous SiO₂/largely crystalline HfO₂ with an oxide layer of 75% P and 25% Al", "family": "dipole layers between amorphous silica and largely crystalline hafnia", "design": {"dopant": "P", "codopant": "Al", "share": 25}, "added_cations_1e14_per_cm2": {"Al": 1.81, "P": 5.44}, "method": "Learned potentials made this structure. NEP89 quenched the two films, and PET-MAD relaxed them, and then, with every mass set to 25 u, melted the middle of the stack at 5000 K, held it at 3200 K for 4.5 ps, cooled it to 1400 K in 9 ps and then to 100 K, and relaxed it. r²SCAN at 500 eV (PAW, Γ point, dipole correction) then relaxed it for up to 12 steps, towards 0.12 eV/Å. Atoms tagged 0 stayed where the potentials put them, and those tagged 2 moved as one body. The undoped stacks' and crystalline oxides' values were calculated beforehand in the DFT code, with the same PAW files. A threshold shift is the vacuum step of a blank, which is the same stack with a layer of HfO₂, less this stack's. In trials with P alone, no chain of bonds joined the silica to the hafnia in 3 of 16 cells. The shift of such a cell is that of two separate faces with the oxide between them, and not of a bonded gate stack.", "check_against_measurements": "This method missed its check: for six elements, differences between mean shifts were 0.32 V off, where 0.25 was allowed and predicting no change gives 0.44. That supports a large change's direction, and not its size. The other quantities are unchecked. Measured with Al alone, in other stacks: +40 mV for each 10¹⁴/cm² (Suarez-Segovia et al., IEEE Electron Device Letters), and +0.12 V for 0.56 nm of its oxide (Zheng et al., IEEE Transactions on Electron Devices, 2022). No measured shift was compared for P.", "limits": "There is no silicon channel, gate metal or fixed charge, and the layer was put at the interface by hand. The potentials have no explicit long-range electrostatics. PET-MAD's energies favour large dipoles more than r²SCAN's do, so it probably exaggerates differences between layers. The slab's free faces can set its gap. The melt's height is fixed by an assumed volume for each oxide, which the added thickness mostly repeats.", "note": "This is one small glass. Its step scatters from glass to glass by 0.6 to 1.2 V, depending on the layer, so only the mean of many is a prediction. A state's shares are as the DFT code divides it among the atoms, and another division would give other shares.", "zero_of_the_shifts": "The blank only adds HfO₂ to HfO₂, which should shift nothing, yet its vacuum step lies 0.26 ± 0.05 V from that of the stack with no layer, for an unknown cause. So the zero of these shifts is unsure by about that much, and those from the blank were mostly more negative than the measured ones.", "threshold_shift_of_all_cells_V": {"mean": -0.291, "standard_error": 0.093, "cells": 126, "mean_from_the_stack_with_no_layer": -0.027}, "r2SCAN": {"vacuum_step_hafnia_less_silica_eV": -0.748, "slab_gap_eV": 4.565, "highest_filled_state_shares": {"O": 0.95, "Si": 0.0, "Hf": 0.04, "P": 0.0, "Al": 0.0}, "lowest_empty_state_shares": {"O": 0.4, "Si": 0.0, "Hf": 0.6, "P": 0.0, "Al": 0.0}, "threshold_shift_V": -0.674, "largest_force_left_eV_per_angstrom": 0.087, "dopants": {"Al": {"effective_coordination_number": 3.46, "oxygen_bond_angstrom": 1.722, "share_of_its_oxygens_on_Si": 0.29, "share_of_its_oxygens_on_Hf": 0.43}, "P": {"effective_coordination_number": 3.9, "oxygen_bond_angstrom": 1.536, "share_of_its_oxygens_on_Si": 0.42, "share_of_its_oxygens_on_Hf": 0.38}}, "Si_O_Si_bridges": 39, "oxygens_on_one_Si": 18, "O_O_bonds": 0}, "structure_from_the_learned_potentials": {"cell_angstrom": [10.5, 10.5, 30.0], "elements": "O O Si O O O O O O Si Si O Si Si Si O O O Si O O O Si O O O Si Si O O Si O O O Si O Si O O Si O O O O O Si O Si O Si Si O O Si Si Si O O O O O Si O O O O Si Si O O O O Hf Hf O Hf O O Hf O Hf O O Hf Hf O Hf O Hf O O O O O O Hf O O O O O Hf O Hf O O Hf Hf O O Hf O O O O O O O O O Hf O O O O Hf O O Hf Hf Hf O O Hf O Hf Hf O O O O O Hf O P O O P Al O O P O O Al O O O O O O O P P O O O P O O", "tags": "10000100011111010100010000011110100100011101110110011100100100010010101011121212111122212122221111112211112121212221212212112212111122222222112211111111111111111111111111", "positions_angstrom": [[6.293, 3.823, 12.627], [2.27, 1.735, 8.423], [4.449, 5.534, 6.226], [8.019, 7.15, 5.233], [8.524, 3.012, 6.458], [0.008, 4.934, 10.584], [5.318, 6.712, 5.485], [0.569, 9.319, 8.673], [6.514, 10.289, 7.723], [3.072, 0.826, 9.497], [3.126, 6.44, 11.925], [5.815, 8.676, 9.804], [9.931, 5.122, 15.931], [2.923, 2.141, 13.636], [6.81, 8.898, 8.541], [8.473, 2.582, 13.443], [5.598, 1.404, 5.86], [8.347, 9.026, 9.216], [6.651, 0.181, 6.125], [6.735, 7.722, 7.431], [9.37, 0.597, 7.877], [4.206, 2.007, 12.642], [8.494, 4.187, 7.57], [1.124, 5.967, 8.349], [9.398, 8.479, 6.924], [2.342, 7.92, 7.202], [1.857, 1.486, 6.836], [9.73, 3.586, 10.208], [4.518, 1.275, 10.06], [1.884, 6.674, 12.998], [7.46, 2.808, 12.186], [7.057, 4.287, 8.271], [4.042, 5.201, 12.392], [2.818, 5.676, 6.132], [5.484, 4.293, 8.615], [0.638, 7.939, 14.694], [4.62, 2.615, 6.358], [8.17, 0.663, 5.688], [8.886, 5.684, 7.154], [5.346, 8.663, 11.37], [2.385, 3.345, 10.534], [5.216, 4.242, 10.191], [1.88, 10.378, 6.604], [4.084, 7.716, 11.712], [2.998, 3.416, 14.613], [0.922, 6.112, 9.941], [4.791, 5.529, 7.821], [9.882, 8.997, 14.397], [4.877, 10.081, 11.931], [1.972, 9.331, 7.837], [1.638, 6.504, 6.882], [8.308, 3.44, 10.963], [0.046, 5.568, 14.401], [5.429, 4.791, 11.685], [9.27, 1.555, 6.554], [6.573, 7.714, 5.811], [0.19, 7.468, 10.406], [0.367, 1.914, 6.277], [4.869, 4.063, 5.626], [6.658, 1.485, 11.696], [4.868, 2.918, 7.96], [9.285, 6.987, 6.272], [3.149, 9.836, 8.829], [6.802, 6.379, 13.972], [9.59, 3.572, 8.598], [6.321, 9.27, 5.339], [5.064, 1.134, 11.59], [9.541, 9.507, 8.18], [2.654, 0.842, 14.51], [3.066, 2.214, 6.038], [2.417, 6.149, 10.533], [0.346, 6.641, 5.88], [4.97, 4.656, 20.689], [4.509, 9.38, 20.652], [9.392, 3.379, 19.595], [3.138, 0.728, 23.23], [6.674, 5.641, 21.192], [8.388, 9.819, 22.751], [3.178, 1.482, 19.289], [6.637, 7.414, 24.764], [10.269, 1.648, 19.392], [9.701, 8.381, 20.516], [7.926, 1.091, 19.141], [8.459, 4.814, 20.542], [10.138, 5.975, 23.241], [3.134, 4.601, 24.714], [8.391, 3.31, 24.337], [4.089, 4.988, 17.106], [4.889, 8.562, 24.335], [10.204, 1.002, 17.463], [1.389, 7.091, 22.948], [4.886, 1.846, 22.944], [4.888, 7.093, 22.946], [3.136, 9.852, 24.698], [3.498, 7.384, 17.628], [8.145, 9.67, 20.463], [10.454, 2.353, 14.979], [8.449, 6.184, 19.185], [10.336, 10.345, 15.175], [1.423, 0.24, 19.377], [10.136, 7.413, 24.764], [3.138, 5.974, 23.241], [3.818, 3.256, 19.988], [8.776, 10.413, 16.583], [3.434, 0.608, 21.118], [8.61, 9.201, 18.248], [6.637, 5.978, 23.238], [2.481, 4.063, 16.373], [10.142, 2.161, 24.757], [10.343, 5.537, 21.054], [8.388, 8.565, 24.336], [3.175, 5.56, 21.218], [8.393, 4.57, 22.758], [1.392, 1.845, 22.939], [1.383, 9.817, 22.75], [6.445, 8.766, 20.432], [6.64, 9.857, 24.707], [9.936, 0.468, 21.02], [4.893, 9.818, 22.752], [10.143, 4.603, 24.715], [1.585, 4.598, 20.531], [3.138, 2.158, 24.764], [6.727, 3.21, 20.202], [0.552, 4.3, 16.721], [4.883, 4.567, 22.758], [4.887, 3.31, 24.339], [9.608, 6.466, 16.722], [6.638, 4.604, 24.709], [1.428, 0.858, 16.067], [1.081, 9.243, 20.643], [9.661, 7.482, 18.469], [1.416, 2.693, 19.944], [8.386, 7.094, 22.947], [10.14, 0.726, 23.231], [6.638, 2.164, 24.76], [1.388, 8.561, 24.335], [6.638, 0.728, 23.232], [3.14, 7.411, 24.767], [10.137, 9.855, 24.706], [8.389, 1.845, 22.944], [3.806, 9.891, 18.821], [2.035, 9.696, 16.68], [1.391, 3.31, 24.337], [1.388, 4.566, 22.756], [8.988, 2.625, 14.928], [4.803, 6.029, 19.22], [6.359, 6.111, 11.443], [6.638, 1.713, 19.805], [2.586, 8.828, 18.033], [8.588, 6.758, 12.17], [2.252, 6.087, 15.423], [3.677, 5.998, 18.196], [2.875, 8.359, 20.897], [1.098, 8.13, 18.823], [9.614, 7.981, 11.577], [2.51, 2.202, 17.294], [1.562, 2.336, 12.701], [8.712, 4.071, 15.491], [8.532, 8.846, 15.279], [0.064, 2.282, 10.736], [6.641, 0.81, 21.094], [8.086, 1.625, 15.687], [7.119, 6.847, 12.633], [1.257, 6.552, 14.422], [5.413, 1.42, 18.98], [9.802, 9.143, 12.798], [6.681, 8.333, 12.281], [1.576, 2.298, 11.159], [2.057, 0.826, 10.805], [2.305, 5.412, 18.717]]}, "structure_after_r2SCAN": {"cell_angstrom": [10.5, 10.5, 30.0], "elements": "O O Si O O O O O O Si Si O Si Si Si O O O Si O O O Si O O O Si Si O O Si O O O Si O Si O O Si O O O O O Si O Si O Si Si O O Si Si Si O O O O O Si O O O O Si Si O O O O Hf Hf O Hf O O Hf O Hf O O Hf Hf O Hf O Hf O O O O O O Hf O O O O O Hf O Hf O O Hf Hf O O Hf O O O O O O O O O Hf O O O O Hf O O Hf Hf Hf O O Hf O Hf Hf O O O O O Hf O P O O P Al O O P O O Al O O O O O O O P P O O O P O O", "tags": "10000100011111010100010000011110100100011101110110011100100100010010101011121212111122212122221111112211112121212221212212112212111122222222112211111111111111111111111111", "positions_angstrom": [[6.412, 3.834, 12.645], [2.27, 1.735, 8.423], [4.449, 5.534, 6.226], [8.019, 7.15, 5.233], [8.524, 3.012, 6.458], [0.086, 4.967, 10.575], [5.318, 6.712, 5.485], [0.569, 9.319, 8.673], [6.514, 10.289, 7.723], [3.127, 0.836, 9.476], [3.255, 6.446, 11.912], [5.816, 8.665, 9.79], [10.346, 4.881, 15.956], [3.091, 2.169, 13.54], [6.81, 8.898, 8.541], [8.507, 2.499, 13.514], [5.598, 1.404, 5.86], [8.336, 9.037, 9.182], [6.651, 0.181, 6.125], [6.735, 7.722, 7.431], [9.37, 0.597, 7.877], [4.34, 2.08, 12.504], [8.494, 4.187, 7.57], [1.124, 5.967, 8.349], [9.398, 8.479, 6.924], [2.342, 7.92, 7.202], [1.857, 1.486, 6.836], [9.806, 3.617, 10.206], [4.612, 1.232, 9.979], [2.054, 6.651, 13.026], [7.571, 2.805, 12.222], [7.057, 4.287, 8.271], [4.165, 5.207, 12.379], [2.818, 5.676, 6.132], [5.484, 4.293, 8.615], [0.919, 7.77, 14.869], [4.62, 2.615, 6.358], [8.17, 0.663, 5.688], [8.886, 5.684, 7.154], [5.435, 8.687, 11.375], [2.485, 3.421, 10.389], [5.292, 4.237, 10.2], [1.88, 10.378, 6.604], [4.184, 7.743, 11.739], [3.283, 3.33, 14.625], [1.021, 6.132, 9.95], [4.791, 5.529, 7.821], [10.204, 8.871, 14.597], [5.012, 10.122, 11.92], [1.972, 9.331, 7.837], [1.638, 6.504, 6.882], [8.432, 3.474, 11.03], [0.403, 5.383, 14.424], [5.555, 4.79, 11.688], [9.27, 1.555, 6.554], [6.573, 7.714, 5.811], [0.316, 7.488, 10.461], [0.367, 1.914, 6.277], [4.869, 4.063, 5.626], [6.778, 1.522, 11.614], [4.868, 2.918, 7.96], [9.285, 6.987, 6.272], [3.149, 9.836, 8.829], [6.83, 6.433, 13.962], [9.59, 3.572, 8.598], [6.321, 9.27, 5.339], [5.191, 1.156, 11.504], [9.541, 9.507, 8.18], [2.817, 0.796, 14.287], [3.066, 2.214, 6.038], [2.526, 6.179, 10.52], [0.346, 6.641, 5.88], [5.609, 4.474, 20.606], [5.16, 9.194, 20.582], [10.109, 3.216, 19.614], [3.799, 0.516, 23.171], [7.311, 5.436, 21.135], [9.049, 9.608, 22.692], [3.84, 1.297, 19.208], [7.297, 7.203, 24.705], [10.958, 1.486, 19.388], [10.406, 8.174, 20.516], [8.57, 0.919, 18.997], [9.109, 4.632, 20.515], [10.798, 5.764, 23.182], [3.795, 4.39, 24.656], [9.052, 3.099, 24.278], [4.691, 4.876, 16.909], [5.55, 8.351, 24.276], [10.777, 0.944, 17.457], [2.05, 6.88, 22.89], [5.547, 1.635, 22.885], [5.549, 6.882, 22.887], [3.796, 9.64, 24.639], [4.119, 7.231, 17.571], [8.821, 9.448, 20.449], [10.675, 2.164, 14.794], [9.1, 6.03, 19.205], [10.771, 10.169, 15.372], [2.071, 0.06, 19.288], [10.797, 7.202, 24.705], [3.799, 5.763, 23.182], [4.511, 3.073, 19.857], [9.211, 10.382, 16.766], [4.08, 0.416, 21.05], [9.262, 9.029, 18.33], [7.298, 5.766, 23.179], [2.957, 3.952, 16.43], [10.802, 1.95, 24.699], [11.003, 5.374, 21.013], [9.049, 8.354, 24.277], [3.814, 5.361, 21.137], [9.054, 4.358, 22.699], [2.053, 1.634, 22.88], [2.044, 9.606, 22.692], [7.105, 8.578, 20.432], [7.301, 9.646, 24.648], [10.598, 0.27, 20.97], [5.554, 9.607, 22.693], [10.803, 4.392, 24.656], [2.21, 4.418, 20.481], [3.799, 1.946, 24.705], [7.398, 3.015, 20.106], [0.987, 4.015, 16.675], [5.544, 4.356, 22.7], [5.548, 3.099, 24.28], [10.116, 6.237, 16.759], [7.299, 4.393, 24.65], [1.926, 0.711, 16.054], [1.76, 9.068, 20.58], [10.306, 7.311, 18.459], [2.115, 2.498, 19.948], [9.047, 6.883, 22.888], [10.801, 0.515, 23.172], [7.299, 1.952, 24.701], [2.049, 8.35, 24.277], [7.299, 0.517, 23.174], [3.801, 7.2, 24.708], [10.798, 9.644, 24.647], [9.05, 1.634, 22.886], [4.454, 9.711, 18.75], [2.728, 9.606, 16.569], [2.051, 3.098, 24.278], [2.049, 4.354, 22.697], [9.234, 2.481, 14.919], [5.432, 5.801, 19.094], [6.489, 6.106, 11.427], [7.304, 1.521, 19.723], [3.225, 8.694, 17.924], [8.694, 6.752, 12.233], [2.611, 5.97, 15.435], [4.321, 5.822, 18.058], [3.546, 8.161, 20.831], [1.749, 7.988, 18.724], [9.879, 7.875, 11.788], [3.063, 2.055, 17.253], [1.753, 2.555, 12.637], [9.053, 3.926, 15.544], [8.862, 8.801, 15.49], [0.188, 2.342, 10.718], [7.362, 0.637, 21.019], [8.413, 1.494, 15.779], [7.207, 6.868, 12.629], [1.559, 6.424, 14.489], [6.065, 1.191, 18.937], [10.1, 9.019, 13.003], [6.794, 8.346, 12.236], [1.709, 2.407, 11.104], [2.175, 0.914, 10.824], [2.942, 5.174, 18.562]]}, "run_times": ["melt and quench of 2 cells with the learned potential PET-MAD, 64 runs (170 atoms): 2,314 to 6,516 s each on 4 vCPUs (AMD EPYC, Intel Xeon).", "r²SCAN relaxation, 128 runs (170 atoms): 113 to 1,440 s each on 16 vCPUs (AMD EPYC, Intel Xeon).", "HSE06 single point, 3 runs (170 atoms): 576 to 967 s each on 16 vCPUs (AMD EPYC, Intel Xeon)."]}